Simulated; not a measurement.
{"formula": "CoNiSn2", "space_group": "P2/m", "property": "magnetic moments under pressure", "method": {"name": "r²SCAN, from cells of slightly less and more volume with the shape and atoms relaxed, at 0 K", "program": "dft", "known_error": "In our tests of r²SCAN on three strongly magnetic metals, the net moment's fall with pressure was within 12% of the measured one in two of them, but three times too small in YFe₂, and in 29 crystals whose d ln m/d ln V was 1 or more, another meta-GGA found no magnetic order in half, and typically differed by a factor of two in the rest."}, "notes": ["The values leave out spin–orbit coupling.", "The remaining notes are on the crystal's structure and ground state.", "r²SCAN puts the magnetic metals Cr, Fe and Co too low in energy beside many of their compounds, so one that has been made can seem unstable, most of all where that element is among its competing phases. r²SCAN puts grey tin, the reference for Sn, about 0.1 eV per atom too far below white tin, the metal (against the real difference in Mehl et al., arXiv:2010.07168). So a metal's formation energy can be about 0.1 eV too high for each Sn atom, as our fit to measured intermetallics also finds, with a wide scatter. That changes its energy above the hull only where elemental Sn is a competing phase.", "r²SCAN can give a metal moments that are too large, or that the real one lacks, and can choose the wrong order."], "structure": {"cell": {"a": 5.218, "b": 4.267, "c": 9.152, "beta": 90.61}, "sites": [["Co", "1a", 0, 0, 0], ["Co", "2m", 0.252, 0, 0.7499], ["Ni", "1c", 0, 0, 0.5], ["Ni", "1d", 0.5, 0, 0], ["Ni", "1g", 0.5, 0, 0.5], ["Sn", "2m", 0.2479, 0, 0.2488], ["Sn", "2n", 0.2466, 0.5, 0.9157], ["Sn", "2n", 0.2512, 0.5, 0.5857]], "relaxed_in": "r²SCAN", "starting_structure": "a calculated one, made by putting other elements into a structure from the Materials Project or the Crystallography Open Database and relaxing it with the learned potential PET-OMat"}, "values": {"log_moment_slope_with_log_volume": 5.24, "hydrostatic_bulk_modulus_GPa": 115}, "ground_state": {"method": "r²SCAN", "program": "dft", "energy_above_hull_meV_per_atom": 39, "magnetic_order": "antiferromagnetic"}, "notes_on_the_results": {"notes": ["With 2% less and more volume (steps of 0.02 in ln V), and the shape and atoms relaxed, in the same magnetic order, the pressure changes by +2.42 and −2.18 GPa, which is a bulk modulus of 115 GPa. Each 1% of volume changes a by 0.39%, b by 0.34% and c by 0.27%, and the angles too.", "The integral of the spin density's size, which is 0.30 μB per atom, changes by −11.08% when squeezed and by +9.86% when stretched, so d ln m/d ln V is 5.24."]}, "run_times": {"this_property": ["r²SCAN relaxation in a fixed cell, 7 runs (24 atoms, 240 k-points, spin-polarised): from 90 s (2 steps) to 4.6 min (3 steps) on 16 vCPUs, summing to 26 min."]}}